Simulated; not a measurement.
{"formula": "FePd3Cu", "space_group": "Cmcm", "property": "magnetic moments under pressure", "method": {"name": "r²SCAN, from cells of slightly less and more volume with the shape and atoms relaxed, at 0 K", "program": "dft", "known_error": "In our tests of r²SCAN on three strongly magnetic metals, the net moment's fall with pressure was within 12% of the measured one in two of them, but three times too small in YFe₂, and in 29 crystals whose d ln m/d ln V was 1 or more, another meta-GGA found no magnetic order in half, and typically differed by a factor of two in the rest."}, "notes": ["The remaining notes are on the crystal's structure and ground state.", "r²SCAN can give a metal moments that are too large, or that the real one lacks, and can choose the wrong order."], "values": {"log_moment_slope_with_log_volume": 0.15, "hydrostatic_bulk_modulus_GPa": 178}, "structure": {"cell": {"a": 3.954, "b": 17.714, "c": 3.942}, "sites": [["Fe", "4c", 0, 0.1517, 0.25], ["Pd", "4c", 0, 0.5565, 0.25], ["Pd", "4c", 0, 0.75, 0.25], ["Pd", "4c", 0, 0.9427, 0.25], ["Cu", "4c", 0, 0.348, 0.25]], "relaxed_in": "r²SCAN", "starting_structure": "a guess, made by putting other elements into another crystal's structure, and relaxing or resizing it with learned potentials"}, "ground_state": {"method": "r²SCAN", "program": "dft", "energy_above_hull_meV_per_atom": 0, "magnetic_order": "ferromagnetic"}, "notes_on_the_results": {"notes": ["With 2% less and more volume (steps of 0.02 in ln V), and the shape and atoms relaxed, in the same magnetic order, the pressure changes by +3.75 and −3.37 GPa, which is a bulk modulus of 178 GPa. Each 1% of volume changes a by 0.36%, b by 0.29% and c by 0.35%.", "The integral of the spin density's size, which is 0.93 μB per atom, changes by −0.32% when squeezed and by +0.29% when stretched, so d ln m/d ln V is 0.15. The net moment changes by −0.012 and +0.012 μB per formula unit."]}, "run_times": {"this_property": ["r²SCAN relaxation in a fixed cell, 6 runs (10 atoms, 630 k-points, spin-polarised): from 32 s (2 steps) to 81 s (3 steps) on 16 vCPUs (Intel Xeon), summing to 5.5 min."]}}